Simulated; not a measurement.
{"formula": "In4(P2S6)3", "space_group": "P2_1/c", "property": "relaxed structure and ground state", "method": {"name": "MS2", "program": "VASP 6.6.1", "in_general": "The crystal is relaxed with density functional theory in VASP, a plane-wave PAW code, using MS2, a meta-GGA functional, with spin. DFT starts from a learned potential's guess (PET-MAD or PET-OMat) where that lies near the starting structure, and from the starting structure too where the guess goes far. A few collinear magnetic orders are tried wherever a moment survives, and the relaxation keeps the starting symmetry unless such an order lowers it. All this is at 0 K, for perfectly ordered crystals, without zero-point energy, spin–orbit coupling, a Hubbard U or long-range dispersion forces. VASP gives the energies, forces and stresses, and our own optimiser moves the atoms and the cell, with the stress corrected for the finite cutoff. In our tests, runs on one structure settled in states up to 0.17 eV per atom apart, and volumes were up to 8% too small."}, "notes": ["Its formula, as written here, counts as 2 formula units."], "values": {"volume_Å3_per_atom": 24.1, "density_g_per_cm3": 3.01, "formation_energy_eV_per_atom": -0.42, "band_gap_eV": 1.93, "least_direct_gap_eV": 1.96, "magnetic_order": "none"}, "structure": {"cell": {"a": 7.235, "b": 10.587, "c": 18.364, "beta": 106.35}, "sites": [["In", "4e", -0.0002, 0.1483, 0.3238], ["In", "4e", 0.0023, 0.179, 0.0101], ["P", "4e", 0.1578, 0.0086, 0.8528], ["P", "4e", 0.1586, 0.5135, 0.6839], ["P", "4e", 0.1582, 0.0038, 0.5144], ["S", "4e", 0.232, 0.5055, 0.5831], ["S", "4e", 0.2327, 0.5085, 0.9174], ["S", "4e", 0.2312, 0.173, 0.9137], ["S", "4e", 0.2428, 0.0156, 0.7578], ["S", "4e", 0.2373, 0.6559, 0.0792], ["S", "4e", 0.2427, 0.6503, 0.4131], ["S", "4e", 0.2422, 0.6739, 0.7419], ["S", "4e", 0.2452, 0.1453, 0.2434], ["S", "4e", 0.244, 0.155, 0.5822]], "relaxed_in": "MS2", "starting_structure": "a measured one from the Crystallography Open Database", "before_relaxation": {"space_group": "P2_1/c", "cell": {"a": 6.842, "b": 10.528, "c": 18.266, "beta": 107.67}, "sites": [["In", "4e", 0.0017, 0.1505, 0.3237], ["In", "4e", 0.0024, 0.1801, 0.012], ["P", "4e", 0.1702, 0.008, 0.8538], ["P", "4e", 0.1697, 0.5129, 0.6851], ["P", "4e", 0.1706, 0.0023, 0.5161], ["S", "4e", 0.2454, 0.5045, 0.5837], ["S", "4e", 0.2462, 0.5104, 0.918], ["S", "4e", 0.2476, 0.1735, 0.9162], ["S", "4e", 0.2523, 0.0173, 0.7567], ["S", "4e", 0.2518, 0.6574, 0.0814], ["S", "4e", 0.259, 0.6532, 0.4138], ["S", "4e", 0.2588, 0.674, 0.7457], ["S", "4e", 0.261, 0.149, 0.2445], ["S", "4e", 0.2622, 0.155, 0.5847]]}}, "measured": ["Measured at an unlisted temperature: a = 6.842 Å, b = 10.528 Å, c = 18.266 Å and β = 107.67° (Diehl and Carpentier, Acta Crystallographica B 34, 1097, 1978; COD 2106499). The relaxed volume is 7.7% larger. In the measured cell, the relaxed fractional coordinates put every atom within 0.12 Å of its measured place."], "notes_on_the_results": {"notes": ["Relaxed In₄(P₂S₆)₃ (its formula unit is taken as In₂P₃S₉): space group P2_1/c, 56 atoms in the primitive cell, 24.10 Å³ per atom, 3.01 g/cm³", "Neighbours: In1 and In2 have 6 S at 2.57 to 2.80 Å [InS₆ octahedron, angles 80 to 106°]. P1, P2 and P3 have 3 S at 2.00 to 2.07 Å and 1 P at 2.20 Å. S1, S3 and S5 have 1 P at 2.05 to 2.07 Å and 2 In at 2.67 to 2.80 Å. S2, S4, S6, S7, S8 and S9 have 1 P at 2.00 to 2.02 Å and 1 In at 2.57 to 2.63 Å (P–S–In 99 to 108°). The shortest In–In distance is 3.81 Å.", "The strongest bonds, judged by their lengths, form layers, and the shortest contact between those is S–S at 4.08 Å.", "Formation energy: −0.420 eV per atom, from tetragonal In (space group I4/mmm), black P (space group Cmce; measured enthalpies usually start from red P or else from white P, which lies higher) and orthorhombic S₈ (space group Fddd).", "Magnetism: no moments survive from a start with parallel spins.", "Band gap (MS2): 1.93 eV, indirect, from the zone-boundary point k = (0.5, 0, 0) to Γ. The least direct gap is 1.96 eV, at Γ. Here k is in the reciprocal axes of the conventional cell."]}, "run_times": {"this_calculation": ["The learned potential PET-MAD, first guess at the structure, which DFT may not use (56 atoms): 12 s on 4 vCPUs (Intel Xeon).", "VASP, MS2 single point (56 atoms, 4 k-points, spin-polarised, light settings): 12 min on 16 vCPUs (AMD EPYC).", "The learned potential PET-OMat, finite-difference Hessian to precondition DFT's relaxation, 2 runs (56 atoms): 20 to 29 s each on 4 vCPUs (AMD EPYC).", "VASP, MS2 relaxation (56 atoms, 4 k-points, 6 steps): 41 min on 16 vCPUs (AMD EPYC).", "VASP, MS2 relaxation (56 atoms, 16 k-points, 3 steps): 47 min on 32 vCPUs (AMD EPYC).", "VASP, MS2 single point with band energies (56 atoms, 12 k-points, bands at 43 k-points): 71 min on 16 vCPUs (Intel Xeon).", "Together these used 58 vCPU-hours."]}}